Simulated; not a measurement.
{"material": "amorphous Si₆₈H₁₈N₁₄ at 2.015 g/cm³", "family": "covalent amorphous films", "design": {"base": "Si", "second": "H", "second_percent": 18, "third": "N", "third_percent": 14, "fourth": null, "fourth_percent": 0, "packing": 85}, "nominal_atomic_percent": {"H": 18.0, "N": 14.0, "Si": 68.0}, "method": "Learned potentials (NEPs) cooled 6 melts of about 112 atoms (starting temperature 2600 to 3300 K) at 6.6 to 110 K/ps, at the design's density. Of several coolings of each, the amorphous one of lowest energy was annealed by the learned potential PET-MAD. The amorphous ones were 6 from NEP89. r²SCAN+rVV10 then relaxed each glass's atoms at 0 K. Springs hindered gas molecules from forming while it was hot, and where there is Si they also hinder any O from bonding to C or H. The density is an input. So fast a quench leaves far more dangling bonds than a real film has, and the composition may really crystallise or unmix. VASP then calculated the cells in r²SCAN+rVV10 at one k-point, without spin. A cell counts as relaxed if no force is over 0.15 eV/Å. A learned potential proposes how the ions follow a strain or a field, and directions in which it slides are pinned. That can leave one cell's modulus a fifth too high. The moduli are Voigt's averages, an upper bound. Neighbours are counted within 0.4 Å of the sum of their covalent radii but not across four-membered rings, and their means are over the atoms other than hydrogen. The mean bond length averages each kind of bond's median, and leaves out bonds to hydrogen. The formation energy is from the elements' crystals and molecules, whose runs had their own cutoff and k-meshes, with no correction. The electrons' responses are plain r²SCAN's. The spectrum is of independent electrons on a finer mesh, with the empty bands raised by HSE06's shift. The index is at 633 nm, from ε∞ in a finite field, with that spectrum's dispersion. A defect's absorption can pull a cell's index below √ε∞.", "check_against_measurements": {"summary": "Against measurements on deposited films, at their measured densities, this method's mean error, and its root-mean-square error in a change, were: Young's modulus 15% high and 31% (9 cases, and 4 with no value); index 31% high and 76% (10 cases, and 7 with no value); dielectric constant κ 4% low and 23% (13 cases, and 1 with no value). Over amorphous materials of all sorts, they were 1% high and 2% for 50 bond lengths, and 1% high and 13% for 53 coordination numbers. The index did no better than predicting no change. No formation energy or thermal conductivity was compared.", "properties": {"Young's modulus": {"bar": "missed, with an error in a change of 31%, against a bar of 22% and 143% for predicting no change", "least_change_taken_as_resolved": "37%"}, "dielectric constant κ": {"bar": "missed, with an error in a change of 23%, against a bar of 15% and 40% for predicting no change", "least_change_taken_as_resolved": "27%"}, "mean bond length": {"bar": "missed, with an error in a change of 2.7% among films, against a bar of 2% and 22% for predicting no change", "least_change_taken_as_resolved": "4%"}, "mean coordination number": {"bar": "missed, with an error in a change of 13% (15% among films), against a bar of 10% and 69% for predicting no change", "least_change_taken_as_resolved": "17%"}}, "failed": {"refractive index": "an error in a change of 76%, against a bar of 3.5% and 18% for predicting no change"}}, "density_g_per_cm3": {"mean": 2.015, "standard_error": 0.0, "cells": 6}, "youngs_modulus_gpa": {"mean": 85.899, "standard_error": 1.101, "cells": 6}, "refractive_index": {"mean": 3.389, "standard_error": 0.044, "cells": 4}, "static_dielectric_constant": {"mean": 10.785, "standard_error": 0.224, "cells": 4}, "mean_coordination": {"mean": 3.791, "standard_error": 0.01, "cells": 6}, "mean_bond_length_angstrom": {"mean": 2.214, "standard_error": 0.006, "cells": 6}, "formation_energy_ev_per_atom": {"mean": -0.033, "standard_error": 0.006, "cells": 6}, "pressure_gpa": {"mean": -2.652, "standard_error": 0.28, "cells": 6}, "reuss_lower_bound_on_youngs_modulus_gpa": 83.8, "neighbours": {"H": {"N": {"number": 0.124, "median_distance_angstrom": 1.017}, "Si": {"number": 0.901, "median_distance_angstrom": 1.493}}, "N": {"H": {"number": 0.158, "median_distance_angstrom": 1.017}, "Si": {"number": 2.832, "median_distance_angstrom": 1.757}}, "Si": {"H": {"number": 0.237, "median_distance_angstrom": 1.493}, "N": {"number": 0.586, "median_distance_angstrom": 1.757}, "Si": {"number": 3.133, "median_distance_angstrom": 2.385}}}, "notes_on_the_results": {"remarks": ["HSE06's highest filled and lowest empty levels at Γ, which may be a defect's, lie 1.13, 1.21, 1.01, 0.94 eV apart in the cells. It puts the six levels on each side of the gap 0.44 eV further apart, on average, than r²SCAN does.", "The cells' own indices are 3.459, 3.467, 3.346, 3.286.", "These cells' mean spectrum absorbs at the index's wavelength (α is about 80,000 cm⁻¹), so that figure is the real part."]}, "run_times": ["melt and quenches on learned NEPs in LAMMPS, and an anneal on PET-MAD-S 1.6, 6 runs (112 to 113 atoms): 3,618 to 4,423 s each on 4 vCPUs (AMD EPYC).", "r²SCAN+rVV10 relaxation in VASP, 6 runs (112 to 113 atoms): 311 to 954 s each on 16 vCPUs (AMD EPYC, Intel Xeon).", "r²SCAN response to a field in VASP, 4 runs (112 to 113 atoms): 1,121 to 1,400 s each on 16 vCPUs (AMD EPYC, Intel Xeon).", "r²SCAN+rVV10 force constants in VASP, 4 runs (112 to 113 atoms): 525 to 654 s each on 16 vCPUs (AMD EPYC, Intel Xeon).", "r²SCAN+rVV10 elastic constants in VASP, 6 runs (112 to 113 atoms): 824 to 1,446 s each on 16 vCPUs (AMD EPYC, Intel Xeon).", "HSE06 levels in VASP, 4 runs (112 to 113 atoms): 91 to 118 s each on 16 vCPUs (AMD EPYC, Intel Xeon).", "r²SCAN optical spectrum in VASP, 4 runs (112 to 113 atoms): 460 to 620 s each on 16 vCPUs (AMD EPYC, Intel Xeon).", "r²SCAN response to a field in VASP (again, by damped steps, as the Born charges had missed their sum rule) (112 atoms): 2,930 s on 16 vCPUs (AMD EPYC)."]}